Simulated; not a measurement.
{"formula": "RbAcSiS4", "space_group": "P2_1/m", "property": "refractive index and optical absorption", "method": {"name": "r²SCAN+rVV10 by independent particles, moved to HSE06's gap, without excitons, local fields, phonons or spin–orbit coupling", "program": "dft", "known_error": "In our tests on 54 crystals with direct gaps over 1.2 eV, it missed the refractive index measured below the gap by 3% on average, while Abbe numbers were about a quarter too high, and absorption near the edge was often only half the measured."}, "notes": ["The onsets share the error of HSE06's gap. In our tests on 150 semiconductors to which it gave 1 to 4 eV, HSE06 missed the measured gap by 0.3 eV on average, and was up to about 1 eV too narrow in ionic ones.", "Coordinates of k are in the reciprocal axes of the conventional cell.", "The remaining notes are on the crystal's structure and ground state.", "The gap in r²SCAN+rVV10 is typically 20 to 30% too narrow, by our tests."], "values": {"refractive_index_at_long_wavelengths": 2.11, "electronic_permittivity": 4.44, "refractive_index_at_589_nm": 2.18, "refractive_index_at_589_nm_by_polarisation": {"at 32° from c": 2.14, "along b": 2.17, "at 14° from a": 2.21}, "birefringence_at_long_wavelengths": 0.057, "birefringence_at_589_nm": 0.067, "abbe_number": 23, "onset_of_direct_absorption_at_1_per_μm_eV": 4.25, "onset_above_band_gap_eV": 0.31, "onset_of_direct_absorption_at_10_per_μm_eV": 4.9, "direct_absorption_at_589_nm_per_μm": 0, "efficiency_of_an_ideal_solar_cell_0.5_μm_thick_by_direct_absorption_percent": 0.0}, "structure": {"cell": {"a": 6.669, "b": 6.689, "c": 9.035, "beta": 107.84}, "sites": [["Rb", "2e", 0.2138, 0.25, 0.431], ["Ac", "2e", 0.2665, 0.25, 0.9514], ["Si", "2e", 0.7, 0.25, 0.8069], ["S", "2e", 0.8722, 0.25, 0.0511], ["S", "2e", 0.8964, 0.25, 0.6646], ["S", "4f", 0.5042, 0.4992, 0.2324]], "relaxed_in": "r²SCAN+rVV10", "starting_structure": "a calculated one from the Alexandria database"}, "ground_state": {"method": "r²SCAN+rVV10", "program": "dft", "energy_above_hull_meV_per_atom": 0, "magnetic_order": "none"}, "notes_on_the_results": {"notes": ["Every transition is moved up by 0.58 eV, which makes the least direct gap 3.95 eV, as in HSE06. That is also its band gap, to within 0.02 eV.", "The transition across r²SCAN+rVV10's least direct gap, at the zone-boundary point k = (0.5, 0, 0), is weak: its Kane energy 2|p|²/m is 0.25 eV, as a mean over polarisations. The first transition at that point whose mean Kane energy is 1 eV or more lies 1.14 eV higher.", "Some polarisation reaches 1 per μm at 3.97 eV, and at 4.59 eV all of them do, a spread of 0.62 eV. The first polarisation lies along b and the last at 36° from a, 90° apart.", "Up to 11 eV, the mean ε₂, smoothed by 0.1 eV, has peaks of 8.2 at 7.0 eV and 8.6 at 7.9 eV."]}, "run_times": {"this_property": ["HSE06 single point with band energies (14 atoms, 18 k-points, bands at 6 k-points): 17 s on 16 vCPUs (AMD EPYC).", "r²SCAN+rVV10 single point with independent-particle optics, 2 runs (14 atoms, 48 k-points): 78 s (1 k-point for the optics, 54 empty bands) and 18 min (93 empty bands, k·p interpolation between the k-points) on 4 vCPUs (Intel Xeon).", "Together these used 81 vCPU-minutes."]}}